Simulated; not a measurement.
{"formula": "Sr2NbMoO6", "space_group": "P2_1/c", "property": "magnetic ground state among collinear orders", "method": {"name": "r²SCAN+U (U = 2.7 eV on Mo)", "program": "dft", "known_error": "On oxides and halides with a U in our tests, it told rightly whether a magnet has a net moment or is an antiferromagnet in 158 of 184, missed measured ordered moments by 0.3 μB on average, and gave an order to 10 of 11 that really have none. Its competing phases and elements may have used one too. Put on one zero, their energies agreed within 0.13 meV per atom in nine of ten, but about one magnetic run in fifty ended in another state."}, "notes": ["The moments are spins alone, and a site's is that within a sphere whose radius is about 0.4 of its atom's shortest bond. That holds only a third to three quarters of a 4d or 5d ion's spin.", "The gap in r²SCAN+U may be too narrow, but a U on Mo or W can also open a gap in a crystal that is really a metal."], "caution": "Some of these results are doubtful; see the notes after them.", "values": {"magnetic_order": "antiferromagnetic", "kind_of_order_is_decided_in_this_method": true, "net_moment_μB_per_formula_unit": 0.0, "site_moments_μB": {"Mo": [1.64, -1.64]}, "list_of_orders": [{"order": "the ground state's order (spins opposed in 2/3 of the Mo–Mo pairs at 5.71 Å)", "energy_meV_per_magnetic_atom": -48}, {"order": "spins opposed in half of the Mo–Mo pairs at 5.71 Å", "energy_meV_per_magnetic_atom": -40}, {"order": "spins opposed in 1/3 of the Mo–Mo pairs at 5.71 Å", "energy_meV_per_magnetic_atom": -26}, {"order": "parallel spins", "energy_meV_per_magnetic_atom": 0}]}, "structure": {"cell": {"a": 5.701, "b": 5.706, "c": 9.868, "beta": 125.21}, "sites": [["Sr", "4e", 0.2468, 0.0238, 0.7503], ["Nb", "2a", 0, 0, 0], ["Mo", "2d", 0.5, 0, 0.5], ["O", "4e", 0.1796, 0.2255, 0.469], ["O", "4e", 0.244, 0.7117, 0.4704], ["O", "4e", 0.3009, 0.0109, 0.2428]], "relaxed_in": "r²SCAN+U (U = 2.7 eV on Mo)", "starting_structure": "a calculated one from the Alexandria database"}, "ground_state": {"method": "r²SCAN+U", "program": "dft", "energy_above_hull_meV_per_atom": 0}, "notes_on_the_results": {"notes": ["By their coarse meshes of k-points, the list's energies can be several meV off.", "The lowest calculated mixture of competing phases rests on the fitted energy of Mo, with which that metal's compounds are usually off by 0.1 eV for each of its atoms, and seldom by over 0.3. Alloys and other metal-rich compounds of Mo are left out in r²SCAN+U, and one of them might lower the mixture.", "Spins are opposed in 2/3 of the Mo–Mo pairs at 5.70 Å and in none at 8.06 Å. The spins form alternating (001) layers, 4.0 Å apart.", "This is the lowest state found from nine collinear starts. The list's distances and energies, per Mo, are from rougher runs with fewer k-points, on the structure relaxed from parallel spins. With the two compared states relaxed and with the full k-points, this state lies 50 meV per Mo below parallel spins. The list leaves out the state without moments, which lies at +2007."]}}